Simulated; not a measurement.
{"formula": "MnNb3O8", "space_group": "Cm", "property": "magnetic ordering temperature, exchange couplings and magnons", "method": {"name": "r²SCAN+U (U = 1.7 eV on Mn) fit to collinear orders' energies, with a classical Monte Carlo", "program": "The DFT code and UppASD 6.0.2", "known_error": "On oxides and fluorides with a U it was mostly too low, and came within a quarter of the measured ordering temperature for 7 of 9 in our first test but only 1 of 11 in a second, where it gave 0.1 to 2 times the measured one, and it was far too high for a ferromagnetic iodide."}, "notes": ["These values belong to the calculated collinear order, which may well not be the real one, and another order would have others.", "The couplings are from the energies of collinear orders, with the relaxed crystal held. 10 runs were made, in cells of up to 24 atoms. The k-meshes have 120 to 150 points.", "The Curie–Weiss temperature is much rougher than an ordering temperature, and can have the wrong sign where couplings compete.", "With the same couplings, quantum spins S would have mean-field and Curie–Weiss temperatures (S + 1)/S times as large as these classical ones.", "With a U the couplings and magnons may still be too strong. Classical spins order too low, which can hide that in the temperature.", "The remaining notes are on the crystal's structure and ground state.", "In our tests on oxides, the gap in r²SCAN with a U missed measured ones by 0.5 eV on average, and was about as often too wide as too narrow.", "r²SCAN+U can choose the wrong magnetic order, or give one to a crystal that really has none."], "caution": "Some of these results are doubtful; see the notes after them.", "values": {"curie_temperature_K": null}, "structure": {"cell": {"a": 12.959, "b": 3.888, "c": 6.83, "beta": 106.57}, "sites": [["Mn", "2a", 0, 0, 0], ["Nb", "2a", 0.092, 0, 0.5745], ["Nb", "2a", 0.2941, 0, 0.0064], ["Nb", "2a", 0.3884, 0, 0.5887], ["O", "2a", 0.0627, 0, 0.3051], ["O", "2a", 0.144, 0, 0.9163], ["O", "2a", 0.2479, 0, 0.6469], ["O", "2a", 0.3306, 0, 0.2995], ["O", "2a", 0.4349, 0, 0.9142], ["O", "2a", 0.5534, 0, 0.6014], ["O", "2a", 0.8178, 0, 0.001], ["O", "2a", 0.9339, 0, 0.6187]], "relaxed_in": "r²SCAN+U (U = 1.7 eV on Mn)", "starting_structure": "a calculated one from the Alexandria database"}, "ground_state": {"method": "r²SCAN+U", "program": "dft", "energy_above_hull_meV_per_atom": 60, "magnetic_order": "ferrimagnetic", "kind_of_order_is_decided_in_this_method": false}, "notes_on_the_results": {"notes": ["The fit is too poor for any of the figures below to be given as a value. Such a misfit comes from couplings of more than two spins, from orbitals that are filled differently in different orders, or from longer couplings than could be fitted.", "They are fitted to E = −Σ J e·e over pairs of unit vectors, so a positive J favours parallel spins. There are 4 couplings, out to 7.9 Å, which take in those of longer bonds. Of the couplings, 1 is too small to tell from none, and taken as none. The fit has no separate term for one bond within that reach, at 7.78 Å, so its coupling is either missing or taken in by others. The fit misses the energies by 1.8 meV per spin, where those energies span 13 meV per spin. The spins are Mn 6.0 μB, by the orders' net moments. In this method it is a metal, whose couplings can reach much further than these cells show, so the fit is rougher than an insulator's.", "The chief couplings in meV, each with the first atom's number of such neighbours and how their spins lie: Mn–Mn −4.14 (2 at 3.89 Å, opposed), +2.16 (2 at 6.83 Å, parallel), +1.07 (4 at 7.86 Å, opposed).", "All of one atom's couplings add up to: Mn +8.32 meV. In such a sum each counts as positive where it favours this order. In the model, parallel spins lie 4.0 meV per spin above this order, with the structure held.", "In the model this order is stable against every small turn, so no spiral, canting or other order lies lower.", "In a classical Monte Carlo (UppASD) it orders at 2.7 K, against 32 K in mean field. In two directions or three the order has next to no stiffness against a slow twist, since its couplings are weak there, or cancel. The Monte Carlo's figure then rests on what little holds the order together, and on the shape of the sample that was simulated, so it isn't given as a value. Whether and where the real crystal orders would also depend on quantum fluctuations and on the anisotropy, which is left out. The Curie–Weiss temperature is +1.3 K.", "Magnons, by UppASD's linear spin-wave theory without anisotropy: their band is 4.2 meV wide, and the long waves depend too much on distant couplings to be settled. The higher magnons would be broadened by the electrons' spin flips.", "The remaining notes are on the crystal's structure and ground state.", "The magnetic order is undecided, since the lowest states are too close to rank with confidence."]}, "run_times": {"this_property": ["r²SCAN+U single point, 10 runs (24 atoms, spin-polarised): from 19 s (120 k-points) to 56 s (150 k-points) on 16 vCPUs (AMD EPYC), summing to 6.3 min.", "UppASD, classical Heisenberg Monte Carlo temperature scan with the model's ground state and spin waves (2 spins and 8 couplings per cell, supercells of some thousands of spins): 20 s on 16 vCPUs (AMD EPYC).", "Together these used 1.8 vCPU-hours."]}}